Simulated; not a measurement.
{"formula": "K4CePu3O12", "space_group": "P-1", "property": "band gap", "method": {"name": "HSE06, without phonons or spin–orbit coupling", "program": "dft", "known_error": "We have no test on such magnets, and in our tests on four magnetic dioxides of actinides HSE06 missed the measured gap by 0.3 eV on average."}, "notes": ["Whether the gap is direct is left open, since the calculated cell is nearly 4 copies of a smaller one, whose bands it folds together.", "Spin–orbit coupling, which is left out, splits a partly filled f shell, and may change this gap markedly.", "The remaining notes are on the crystal's structure and ground state.", "The crystal's structure is within 0.1 Å of space group R-3.", "A partly filled 5f shell has several states in r²SCAN, and a calculation can end in one that is up to 0.1 eV per atom above the lowest, with another gap and another ranking of the magnetic orders. An order of the 5f electrons can distort a crystal far more here than it really does: in our tests it strained a cubic one by 3.5%.", "r²SCAN puts the filled 5f levels of plutonium too high and the empty ones too low, so the real gap may be much wider than r²SCAN's, as it was by 1.5 to 2 eV in our tests of three dioxides.", "r²SCAN can choose the wrong magnetic order, or give one to a crystal that really has none."], "caution": "The crystal's structure or ground state is in some doubt; see the notes after the results.", "structure": {"cell": {"a": 7.413, "b": 7.416, "c": 7.426, "alpha": 109.45, "beta": 109.46, "gamma": 109.43}, "sites": [["K", "1a", 0, 0, 0], ["K", "1e", 0.5, 0.5, 0], ["K", "1f", 0.5, 0, 0.5], ["K", "1g", 0, 0.5, 0.5], ["Ce", "1b", 0, 0, 0.5], ["Pu", "1c", 0, 0.5, 0], ["Pu", "1d", 0.5, 0, 0], ["Pu", "1h", 0.5, 0.5, 0.5], ["O", "2i", 0.0007, 0.2727, 0.7616], ["O", "2i", 0.2387, 0.5024, 0.2316], ["O", "2i", 0.2502, 0.7629, 0.0013], ["O", "2i", 0.2548, 0.2533, 0.491], ["O", "2i", 0.2604, 0.0072, 0.7595], ["O", "2i", 0.4928, 0.7357, 0.7384]], "relaxed_in": "r²SCAN", "starting_structure": "a calculated one from the Alexandria database"}, "values": {"band_gap_eV": 2.41, "gap_type": null, "least_direct_gap_eV": null, "band_gap_with_spin_orbit_eV": null}, "ground_state": {"method": "r²SCAN", "program": "dft", "energy_above_hull_meV_per_atom": 39, "band_gap_eV": 0.83, "band_gap_with_spin_orbit_eV": 0.64, "magnetic_order": "ferrimagnetic", "kind_of_order_is_decided_in_this_method": false}, "notes_on_the_results": {"notes": ["HSE06 with spin–orbit coupling isn't set up here for magnets. The change that the coupling makes in r²SCAN would leave a gap of 2.23 eV, but what it does to this partly filled shell there needn't hold in HSE06.", "The remaining notes are on the crystal's structure and ground state.", "The crystal's relaxation began in space group Im-3m with 20 atoms in the primitive cell, and didn't keep that symmetry.", "The ground state's moments on plutonium are the spins alone, without the orbital moments that spin–orbit coupling brings. The real moments on plutonium, and their order, may be quite different, or they may vanish.", "The magnetic order is undecided, since most of the net moment is that of Pu spins, alone or in chains or layers, on which the other spins' couplings largely cancel, and no order was obtained that differs only in that these alternate.", "Against the structure on which the magnetic orders were first compared, the lowest one's relaxation shifts atoms by up to 0.16 Å."]}, "run_times": {"this_property": ["HSE06 single point with band energies, 2 runs (20 atoms, 3×3×3 k-mesh, bands at 8 k-points, spin-polarised): 17 to 58 min each on 16 vCPUs (Intel Xeon).", "PBEsol+U single point, 2 runs (20 atoms, 8 k-points, spin-polarised): 18 to 20 s each on 4 vCPUs (AMD EPYC).", "PBEsol+U search for the lowest filling of the orbitals (20 atoms, 8 k-points, spin-polarised, light settings): 93 s on 4 vCPUs (AMD EPYC).", "Together these used 20 vCPU-hours."]}}